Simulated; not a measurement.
{"formula": "SrCa2Mg2", "space_group": "P4/mbm", "property": "orbital make-up of the electronic states", "method": {"name": "r²SCAN, with Löwdin's projections of the states", "program": "our DFT code", "known_error": "In our tests on 61 crystals, our DFT code and VASP agreed within 0.05 eV on a centre and 1 point on a share nine times in ten, but another choice of orbitals often changes a share by 10 to 60% of itself, and typically moves a centre by 0.1 eV, or by 0.3 for an early metal's d and 0.7 for a metal's p."}, "notes": ["Our DFT code projects the states on free atoms' orbitals, made orthogonal by Löwdin's method, and our own script averages over energy, so counts and shares are approximate.", "Densities of states are of both spins, and are converged to about 5%, except beside narrow peaks and in dips. Those at the Fermi level are averaged over about 0.1 eV, so beside a steep edge they take in its tail.", "The rest of the states lies in shells that aren't named, such as most elements' outer s, or in no orbital, as between the atoms. Most metals' empty p shells aren't projected on, so their neighbours' counts and shares take in part of that weight.", "The empty d shells of Sr and Ca are projected on for the shares, and not for the counts.", "The d shells of Sr and Ca are wide enough to take in part of the neighbours' states, so their weight at the Fermi level can be too high."], "values": {"states_at_the_fermi_level_per_eV_per_atom": 0.86, "mean_states_per_eV_per_atom_in_ranges_from_the_fermi_level": {"−1.5 to 0 eV": 0.68, "−0.3 to 0 eV": 1.18, "0 to 0.3 eV": 0.48, "0 to 1.5 eV": 0.7}, "shares_at_the_fermi_level_percent": {"Ca 3d": 43, "Sr 4d": 27, "the rest": 31}, "states_at_the_fermi_level_per_eV_per_atom_of_its_element": {"Sr 4d": 1.15, "Ca 3d": 0.91}}, "structure": {"cell": {"a": 9.713, "c": 3.738}, "sites": [["Sr", "2a", 0, 0, 0], ["Ca", "4g", 0.1305, 0.6305, 0], ["Mg", "4h", 0.3355, 0.8355, 0.5]], "relaxed_in": "r²SCAN", "starting_structure": "a calculated one from the Alexandria database"}, "ground_state": {"method": "r²SCAN", "program": "our DFT code", "energy_above_hull_meV_per_atom": 68, "magnetic_order": "none"}, "notes_on_the_results": {"notes": ["This analysis names no shell of its elements.", "Within 1.5 eV of the Fermi level the density of states, per eV and atom and averaged over about 0.1 eV, is highest (1.21) at −0.10 eV. It stays above half of that from −0.72 to +0.08 eV. Within 1.5 eV of the Fermi level it is lowest (0.38) at −1.40 eV.", "The remaining notes are on the crystal's structure and ground state.", "Another structure of this formula, one from Alexandria in space group P2_1/m, lies 14 meV per atom below the crystal."]}, "run_times": {"this_property": ["Our DFT code, r²SCAN single point with density of states (10 atoms, 160 k-points, 882-point k-mesh for the density of states): 34 s on 16 vCPUs (Intel Xeon)."]}}